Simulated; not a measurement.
{"material": "amorphous Ge₂₃In₁₂Se₆₅", "nominal_atomic_percent": {"Ge": 23.0, "In": 12.0, "Se": 65.0}, "how_its_cells_were_made": "A learned potential (a NEP) cooled 6 melts of about 100 atoms (starting temperature 1200 K) at 0.7 K/ps, under 0.3 GPa, and another, PET-MAD, annealed them. VASP, in r²SCAN+rVV10 without spin, then relaxed each glass's atoms and volume at 0 K. The melts were cooled under a load, which was chosen to bring six trial glasses near their measured densities. So fast a quench leaves more disorder than a real glass has, and the composition may really crystallise or unmix.", "cell": "Number 2 of 6. One cell's values scatter about the glass's.", "atoms_in_the_cell": {"Ge": 23, "In": 12, "Se": 65}, "structure": {"method": "A learned potential's quench, last relaxed in r²SCAN+rVV10 by our DFT code.", "cubic_cell_side_angstrom": 14.495, "positions_angstrom": {"Ge": [[8.04, 9.25, 13.42], [3.68, 7.93, 8.37], [14.11, 3.65, 1.78], [5.68, 2.74, 3.55], [6.72, 13.36, 7.43], [4.73, 1.11, 0.51], [13.26, 12.79, 7.59], [10.68, 2.14, 1.57], [5.48, 10.86, 8.8], [3.12, 3.99, 1.19], [13.81, 12.46, 11.13], [11.66, 9.39, 8.1], [0.91, 1.16, 7.63], [1.05, 5.39, 13.27], [2.84, 9.08, 4.75], [14.35, 13.04, 14.08], [8.23, 2.4, 3.61], [1.79, 11.12, 1.99], [9.14, 4.6, 6.38], [9.33, 3.74, 10.19], [9.2, 1.42, 12.2], [3.76, 0.28, 8.59], [1.1, 6.66, 10.49]], "In": [[9.5, 11.66, 5.59], [10.68, 7.46, 11.51], [10.86, 12.36, 13.35], [11.22, 5.51, 3.59], [5.49, 10.47, 0.8], [9.33, 7.93, 5.51], [8.91, 9.96, 2.44], [1.37, 4.99, 7.17], [11.76, 4.51, 13.11], [13.03, 10.68, 4.45], [7.07, 13.63, 0.21], [4.26, 5.71, 5.05]], "Se": [[8.5, 13.65, 12.53], [9.42, 0.49, 2.66], [2.33, 13.86, 6.93], [7.04, 12.05, 2.24], [7.91, 3.4, 12.1], [12.3, 13.36, 0.73], [4.96, 11.93, 6.73], [13.92, 12.97, 5.38], [0.45, 2.83, 6.07], [2.31, 9.33, 7.06], [14.23, 6.29, 8.65], [10.84, 11.7, 3.38], [14.2, 3.43, 13.8], [11.15, 1.91, 13.68], [10.78, 8.07, 3.36], [2.35, 2.08, 9.29], [11.0, 11.77, 7.83], [7.53, 11.98, 9.21], [9.62, 8.27, 8.05], [5.93, 1.03, 7.95], [8.25, 13.87, 5.75], [11.49, 12.87, 10.94], [6.48, 10.89, 12.87], [0.14, 11.53, 9.1], [14.21, 9.98, 2.19], [1.39, 13.39, 1.38], [3.85, 5.61, 7.93], [0.36, 14.36, 12.16], [9.38, 4.11, 2.15], [14.21, 10.94, 12.94], [10.14, 10.04, 14.3], [11.38, 5.34, 6.18], [3.43, 2.66, 13.77], [4.31, 13.6, 10.6], [11.38, 4.97, 10.51], [13.35, 5.8, 2.16], [4.93, 8.08, 4.36], [12.41, 9.06, 10.34], [1.65, 2.74, 2.58], [7.74, 5.89, 5.02], [11.03, 6.72, 14.02], [3.03, 9.81, 0.47], [5.03, 3.35, 5.7], [6.98, 1.77, 0.45], [5.94, 8.56, 8.51], [10.17, 1.51, 10.05], [7.18, 8.31, 1.01], [12.72, 1.99, 2.73], [8.17, 8.0, 11.45], [2.27, 6.12, 0.65], [4.55, 13.51, 14.03], [14.24, 7.15, 12.41], [7.72, 9.9, 4.95], [2.92, 11.36, 4.05], [13.19, 8.9, 6.37], [2.72, 8.37, 10.49], [1.02, 7.89, 3.75], [9.18, 2.35, 5.78], [13.23, 0.49, 8.48], [4.34, 0.92, 2.88], [2.23, 4.73, 11.36], [3.67, 11.4, 10.29], [5.19, 4.66, 2.19], [8.06, 4.79, 8.52], [1.64, 5.71, 4.61]]}}, "density": {"method": "The volume that VASP's r²SCAN+rVV10 gave after the learned potential's quench.", "known_error": "It was about 4% under the measured density in 32 chalcogenide glasses and films.", "g_per_cm3": 4.46}, "thermal_conductivity": {"method": "Calculated by the harmonic theory of Allen and Feldman, in r²SCAN+rVV10 without spin, by our plane-wave PAW DFT code. That relaxed the cell's atoms again at its volume, to 0.003 eV/Å, and found its force constants by perturbation theory, at 300 eV and Γ. They were interpolated to 4×4×4 wavevectors, with the long-ranged forces of the Born charges. A mode's diffusivity sums its couplings to the others by the heat flux, and we gave that sum's delta function a Gaussian's standard deviation of 0.42 meV, which is four spacings of the lower half of the modes. The modes have Bose–Einstein statistics, and the structure is frozen at every temperature. Anharmonicity, the long free paths of sound waves, any electrons' heat and a film's interfaces are left out.", "known_error": "It usually reads low, and it failed its check on changes. For about 35 chalcogenide glasses and films at room temperature, it gave a median of about 0.75 of the measured value, and 0.6 to 1.15 for eight in ten. Most bulk selenides read about 0.7, as did Ge₂Sb₂Te₅, the best-measured film, while one laboratory's films and two Te-rich glasses mostly read high. It followed the changes among bulk Ge–Ga–Se glasses, but among like tellurides it did worse than assuming none. Other temperatures are unchecked, and many such glasses soften or crystallise below 600 K.", "at_300_k_w_per_m_k": 0.15, "along_x_y_and_z_at_300_k_w_per_m_k": [0.143, 0.151, 0.156], "by_temperature_w_per_m_k": {"100 K": 0.131, "150 K": 0.141, "200 K": 0.146, "250 K": 0.148, "300 K": 0.15, "400 K": 0.151, "500 K": 0.152, "600 K": 0.152}}, "dielectric_response": {"method": "Perturbation theory in r²SCAN+rVV10 by our DFT code, on one shifted k-point, with the ions' part from the harmonic modes at Γ. One soft mode can dominate that part in a cell.", "known_error": "These weren't checked against measurements, and defect levels in a quenched cell's gap can inflate them. In 99 chalcogenide cells the electronic constant was a median 6% above that of a method in VASP, and the static one 9%.", "electronic_dielectric_constant": 6.41, "static_dielectric_constant": 10.9, "mean_born_charges_e": {"Ge": 2.44, "In": 2.77, "Se": -1.37}}, "run_times": ["r²SCAN+rVV10 relaxation, perturbation theory with a field and Allen–Feldman sums in our DFT code (100 atoms): 1,051 s on 16 vCPUs (AMD EPYC)."]}